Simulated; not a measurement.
{"formula": "Y3SbAs2", "space_group": "Immm", "property": "Bader charges", "method": {"name": "r²SCAN+rVV10, with Bader's analysis of the density", "program": "our DFT code", "known_error": "In our tests on over 100 crystals, our DFT code's and VASP's mean charges of an element differed by 0.01 e in the median, and by about 0.3 e at most, in perchlorates, where our DFT code's match a calculation with all the electrons."}, "notes": ["A Bader charge is not an oxidation state: in a salt it's usually smaller, and in an alloy it also counts how the atoms share the space.", "Our own script averages the atoms' charges, and gives any maximum of the density on a bond between two like atoms of a non-metal or metalloid to those atoms.", "Electrons between the atoms, as in an electride, count as an atom's unless the density has a maximum there.", "The values leave out spin–orbit coupling."], "values": {"mean_charges_e": {"Y": 1.79, "Sb": -1.7, "As": -1.84}, "mean_basin_volumes_Å3": {"Y": 16.0, "Sb": 39.6, "As": 34.6}}, "structure": {"cell": {"a": 4.175, "b": 5.956, "c": 12.614}, "sites": [["Y", "2a", 0, 0, 0], ["Y", "4i", 0, 0, 0.3229], ["Sb", "2d", 0.5, 0, 0.5], ["As", "4j", 0.5, 0, 0.1646]], "relaxed_in": "r²SCAN+rVV10", "starting_structure": "a calculated one from the Alexandria database"}, "ground_state": {"method": "r²SCAN+rVV10", "program": "our DFT code", "energy_above_hull_meV_per_atom": 31, "magnetic_order": "none"}, "run_times": {"this_property": ["Our DFT code, r²SCAN+rVV10 single point with Bader charges (6 atoms, 560 k-points): 15 s on 4 vCPUs (AMD EPYC)."]}}